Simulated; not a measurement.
{"material": "amorphous SiO₂/largely crystalline HfO₂ with an oxide layer of 75% Dy and 25% Y", "family": "dipole layers between amorphous silica and largely crystalline hafnia", "design": {"dopant": "Y", "codopant": "Dy", "share": 75}, "added_cations_1e14_per_cm2": {"Dy": 5.44, "Y": 1.81}, "method": "Learned potentials made this structure. NEP89 quenched the two films, and PET-MAD relaxed them, and then, with every mass set to 25 u, melted the middle of the stack at 5000 K, held it at 3200 K for 4.5 ps, cooled it to 1400 K in 9 ps and then to 100 K, and relaxed it. r²SCAN in our DFT code at 500 eV (PAW, Γ point, dipole correction) then relaxed it for up to 12 steps, towards 0.12 eV/Å. Atoms tagged 0 stayed where the potentials put them, and those tagged 2 moved as one body. The undoped stacks' and crystalline oxides' values were calculated beforehand in our DFT code, with the same PAW files. A threshold shift is the vacuum step of a blank, which is the same stack with a layer of HfO₂, less this stack's. The learned potential is poor for open 4f shells, so it melted Y in place of Dy, and only the DFT relaxation tells the two apart. There Dy is trivalent, with its 4f electrons held in the core, so their levels are left out of the gap.", "check_against_measurements": "This method missed its check: for six elements, differences between mean shifts were 0.32 V off, where 0.25 was allowed and predicting no change gives 0.44. That supports a large change's direction, and not its size. The other quantities are unchecked. Measured with Dy alone, in other stacks: about −0.25 V from a 1 nm cap, of which an unknown share reached the interface (Van Elshocht et al., Journal of Vacuum Science and Technology B 27, 209, 2009). Measured with Y alone, in other stacks: −0.14 V for 0.1 nm of its oxide, and −0.22 V for 0.7 nm (Zheng et al., IEEE Transactions on Electron Devices, 2022).", "limits": "There is no silicon channel, gate metal or fixed charge, and the layer was put at the interface by hand. The potentials have no explicit long-range electrostatics. PET-MAD's energies favour large dipoles more than r²SCAN's do, so it probably exaggerates differences between layers. The slab's free faces can set its gap. The melt's height is fixed by an assumed volume for each oxide, which the added thickness mostly repeats.", "note": "This is one small glass. Its step scatters from glass to glass by 0.6 to 1.2 V, depending on the layer, so only the mean of many is a prediction. A state's shares are as our DFT code divides it among the atoms, and another division would give other shares.", "caution": "Some of these results are doubtful; see the notes after them.", "zero_of_the_shifts": "The blank only adds HfO₂ to HfO₂, which should shift nothing, yet its vacuum step lies 0.26 ± 0.05 V from that of the stack with no layer, for an unknown cause. So the zero of these shifts is unsure by about that much, and those from the blank were mostly more negative than the measured ones.", "threshold_shift_of_all_cells_V": {"mean": -0.321, "standard_error": 0.068, "cells": 128, "mean_from_the_stack_with_no_layer": -0.056}, "r2SCAN": {"vacuum_step_hafnia_less_silica_eV": -0.317, "slab_gap_eV": 4.183, "highest_filled_state_shares": {"Si": 0.0, "O": 0.95, "Hf": 0.05, "Y": 0.0, "Dy": 0.0}, "lowest_empty_state_shares": {"Si": 0.02, "O": 0.42, "Hf": 0.51, "Y": 0.01, "Dy": 0.05}, "threshold_shift_V": -0.924, "largest_force_left_eV_per_angstrom": 0.091, "dopants": {"Dy": {"effective_coordination_number": 5.0, "oxygen_bond_angstrom": 2.252, "share_of_its_oxygens_on_Si": 0.45, "share_of_its_oxygens_on_Hf": 0.62}, "Y": {"effective_coordination_number": 4.77, "oxygen_bond_angstrom": 2.266, "share_of_its_oxygens_on_Si": 0.8, "share_of_its_oxygens_on_Hf": 0.4}}, "Si_O_Si_bridges": 39, "oxygens_on_one_Si": 18, "O_O_bonds": 0}, "structure_from_the_learned_potentials": {"cell_angstrom": [10.5, 10.5, 29.0], "elements": "Si Si O O O O Si Si O Si Si Si O O Si O O O O O Si Si Si O Si Si O O Si Si O Si O O O O O Si Si O O O O O O O O O O O Si O Si O O O Si O O O Si O O O O O O O O Si Si O O O O O Hf Hf Hf O O O Hf O O O O O Hf O Hf O Hf O O O O Hf O O Hf O Hf Hf Hf O O Hf Hf O Hf O O O O O Hf O O O O O Hf Hf Hf O Hf O Hf O O O O O O Hf O O O O O Hf O Hf Y O O Y O O O Dy O Dy O Dy Dy O O O Dy O O Dy", "tags": "11101110100010000010101010011111000100001110011001001010010111100110010111211111121212222121212112221222111211222212111221212112221111222222112111111111111111111111", "positions_angstrom": [[7.858, 1.113, 14.44], [8.421, 0.791, 9.152], [1.766, 5.568, 9.461], [2.651, 1.291, 7.19], [5.85, 7.849, 15.135], [9.364, 8.492, 12.037], [2.469, 4.558, 15.069], [8.625, 1.405, 6.081], [4.322, 7.262, 13.076], [2.862, 2.906, 7.121], [1.826, 6.92, 8.474], [10.411, 3.842, 6.031], [3.633, 8.818, 10.98], [6.499, 3.457, 7.354], [7.624, 4.631, 7.398], [4.256, 3.054, 6.2], [7.015, 5.874, 6.574], [8.949, 10.359, 5.658], [3.444, 3.934, 13.942], [7.37, 8.236, 5.533], [5.846, 7.07, 13.745], [3.783, 0.12, 7.228], [2.086, 3.973, 9.747], [3.461, 9.398, 6.197], [8.076, 7.652, 11.615], [7.291, 8.768, 8.739], [8.755, 1.414, 7.724], [7.201, 3.766, 11.558], [0.597, 1.18, 10.232], [7.213, 5.112, 10.481], [7.674, 1.556, 12.883], [4.009, 0.966, 13.606], [2.096, 7.242, 5.328], [6.136, 8.044, 7.849], [7.091, 1.838, 5.595], [6.923, 7.767, 12.748], [9.135, 4.276, 6.944], [0.604, 6.722, 5.815], [6.324, 7.329, 6.385], [3.176, 3.6, 8.579], [0.209, 8.707, 15.039], [7.771, 2.507, 15.38], [8.243, 1.901, 10.315], [7.843, 4.937, 8.962], [9.776, 2.42, 5.449], [7.486, 8.1, 10.165], [1.67, 8.293, 9.314], [1.421, 3.504, 6.614], [3.222, 7.095, 7.65], [9.508, 3.396, 12.567], [3.409, 7.758, 6.172], [8.639, 8.682, 7.78], [8.325, 2.558, 11.789], [4.869, 7.239, 5.664], [3.41, 4.927, 16.32], [10.0, 7.893, 5.55], [8.78, 8.806, 6.131], [1.909, 0.228, 10.272], [7.026, 10.352, 8.987], [8.274, 6.028, 11.382], [3.652, 8.667, 12.576], [5.666, 5.434, 10.585], [0.928, 2.72, 9.695], [5.224, 0.85, 7.004], [3.758, 9.966, 8.689], [4.441, 9.886, 13.282], [2.626, 3.838, 11.274], [0.204, 5.249, 5.194], [0.657, 6.54, 7.432], [2.736, 9.432, 9.794], [5.748, 2.313, 6.482], [9.941, 0.26, 9.528], [8.516, 9.292, 16.861], [1.452, 7.25, 16.929], [7.867, 2.585, 23.8], [8.635, 0.924, 19.106], [1.733, 2.27, 17.254], [6.273, 4.475, 19.337], [2.445, 9.407, 17.678], [0.182, 1.264, 11.802], [4.418, 1.07, 15.21], [2.617, 6.089, 23.794], [1.945, 7.68, 15.001], [10.308, 2.587, 23.743], [8.447, 3.815, 19.035], [7.869, 6.083, 23.795], [2.61, 9.588, 23.798], [10.262, 7.84, 21.786], [9.013, 7.836, 23.373], [9.619, 6.324, 18.579], [6.426, 9.584, 22.273], [1.11, 4.11, 18.078], [9.014, 0.834, 23.375], [0.286, 9.294, 18.008], [7.54, 4.331, 21.983], [1.494, 3.254, 15.354], [6.84, 0.018, 14.956], [3.76, 0.836, 23.373], [5.013, 0.834, 21.788], [7.542, 0.832, 21.987], [10.391, 7.886, 19.692], [5.013, 7.834, 21.786], [3.761, 7.837, 23.37], [3.763, 4.336, 23.375], [7.472, 9.75, 18.589], [3.271, 7.947, 18.923], [6.463, 3.774, 17.437], [1.177, 6.089, 22.267], [5.211, 7.657, 19.481], [6.655, 6.278, 20.166], [6.427, 6.083, 22.272], [7.541, 7.836, 21.985], [5.013, 4.335, 21.79], [10.264, 0.836, 21.787], [3.385, 8.755, 15.869], [10.31, 6.088, 23.74], [8.008, 2.34, 17.67], [6.521, 0.951, 17.678], [1.028, 9.519, 20.271], [2.291, 7.84, 21.979], [2.292, 0.839, 21.981], [8.709, 8.794, 19.769], [6.426, 2.582, 22.273], [5.341, 9.609, 16.02], [1.174, 9.589, 22.268], [4.238, 10.244, 17.725], [0.086, 0.726, 19.665], [10.305, 9.589, 23.742], [1.177, 2.588, 22.27], [2.616, 2.588, 23.799], [6.051, 2.652, 20.078], [10.055, 1.748, 17.241], [3.674, 2.562, 17.733], [6.089, 8.378, 17.791], [5.052, 9.584, 23.74], [9.014, 4.333, 23.37], [5.058, 2.584, 23.747], [5.059, 6.088, 23.746], [7.862, 9.585, 23.806], [2.292, 4.338, 21.983], [1.078, 6.083, 20.128], [10.296, 4.481, 19.556], [10.263, 4.334, 21.785], [10.163, 10.385, 16.302], [4.898, 3.084, 16.081], [9.428, 0.56, 14.492], [4.828, 2.034, 12.727], [1.347, 2.86, 12.943], [1.633, 5.789, 14.452], [6.076, 5.429, 13.771], [2.391, 1.05, 13.347], [8.116, 4.518, 14.008], [1.611, 0.383, 16.27], [2.608, 5.82, 18.247], [4.654, 5.617, 18.883], [9.531, 7.24, 16.607], [4.644, 1.098, 19.371], [0.588, 2.605, 20.14], [5.981, 9.601, 20.061], [2.1, 8.587, 13.102], [4.762, 4.117, 12.141], [8.968, 5.804, 15.257], [1.986, 0.814, 18.744], [0.21, 9.826, 12.955]]}, "structure_after_r2SCAN": {"cell_angstrom": [10.5, 10.5, 29.0], "elements": "Si Si O O O O Si Si O Si Si Si O O Si O O O O O Si Si Si O Si Si O O Si Si O Si O O O O O Si Si O O O O O O O O O O O Si O Si O O O Si O O O Si O O O O O O O O Si Si O O O O O Hf Hf Hf O O O Hf O O O O O Hf O Hf O Hf O O O O Hf O O Hf O Hf Hf Hf O O Hf Hf O Hf O O O O O Hf O O O O O Hf Hf Hf O Hf O Hf O O O O O O Hf O O O O O Hf O Hf Y O O Y O O O Dy O Dy O Dy Dy O O O Dy O O Dy", "tags": "11101110100010000010101010011111000100001110011001001010010111100110010111211111121212222121212112221222111211222212111221212112221111222222112111111111111111111111", "positions_angstrom": [[7.707, 1.291, 14.324], [8.386, 0.814, 9.148], [1.747, 5.573, 9.435], [2.651, 1.291, 7.19], [5.646, 8.0, 15.089], [9.233, 8.499, 12.058], [2.367, 4.862, 14.844], [8.625, 1.405, 6.081], [4.147, 7.407, 13.061], [2.862, 2.906, 7.121], [1.826, 6.92, 8.474], [10.411, 3.842, 6.031], [3.617, 8.956, 10.986], [6.499, 3.457, 7.354], [7.624, 4.631, 7.398], [4.256, 3.054, 6.2], [7.015, 5.874, 6.574], [8.949, 10.359, 5.658], [3.411, 4.039, 13.903], [7.37, 8.236, 5.533], [5.656, 7.181, 13.722], [3.783, 0.12, 7.228], [2.037, 3.978, 9.702], [3.461, 9.398, 6.197], [7.941, 7.678, 11.638], [7.291, 8.768, 8.739], [8.755, 1.414, 7.724], [7.035, 3.802, 11.459], [0.544, 1.232, 10.186], [7.106, 5.158, 10.432], [7.531, 1.572, 12.728], [3.879, 1.16, 13.519], [2.096, 7.242, 5.328], [6.136, 8.044, 7.849], [7.091, 1.838, 5.595], [6.748, 7.851, 12.711], [9.135, 4.276, 6.944], [0.604, 6.722, 5.815], [6.324, 7.329, 6.385], [3.176, 3.6, 8.579], [0.072, 8.978, 14.914], [7.608, 2.747, 15.158], [8.186, 1.995, 10.221], [7.843, 4.937, 8.962], [9.776, 2.42, 5.449], [7.446, 8.066, 10.143], [1.67, 8.3, 9.307], [1.421, 3.504, 6.614], [3.222, 7.095, 7.65], [9.355, 3.484, 12.468], [3.409, 7.758, 6.172], [8.639, 8.682, 7.78], [8.184, 2.628, 11.704], [4.869, 7.239, 5.664], [3.244, 5.329, 16.105], [10.0, 7.893, 5.55], [8.78, 8.806, 6.131], [1.848, 0.275, 10.21], [7.026, 10.352, 8.987], [8.116, 6.034, 11.459], [3.506, 8.821, 12.575], [5.571, 5.522, 10.472], [0.875, 2.748, 9.583], [5.224, 0.85, 7.004], [3.758, 9.966, 8.689], [4.276, 10.026, 13.352], [2.522, 3.86, 11.238], [0.204, 5.249, 5.194], [0.657, 6.54, 7.432], [2.702, 9.479, 9.781], [5.748, 2.313, 6.482], [9.878, 0.259, 9.557], [8.43, 9.751, 16.812], [1.022, 7.08, 16.565], [7.682, 3.094, 23.595], [8.365, 1.562, 18.992], [1.536, 2.716, 17.114], [6.168, 4.993, 19.073], [2.319, 9.977, 17.658], [0.102, 1.381, 11.729], [4.315, 1.346, 15.092], [2.432, 6.599, 23.588], [1.759, 7.838, 14.925], [10.124, 3.097, 23.538], [8.288, 4.344, 18.777], [7.684, 6.593, 23.59], [2.426, 10.098, 23.592], [10.078, 8.35, 21.581], [8.829, 8.346, 23.167], [9.306, 6.853, 18.509], [6.242, 10.094, 22.067], [0.912, 4.522, 17.935], [8.83, 1.343, 23.17], [0.284, 9.368, 17.674], [7.355, 4.841, 21.778], [1.306, 3.627, 15.183], [6.704, 0.202, 14.891], [3.576, 1.346, 23.168], [4.828, 1.344, 21.583], [7.357, 1.342, 21.781], [10.236, 8.383, 19.494], [4.829, 8.344, 21.581], [3.576, 8.347, 23.164], [3.578, 4.846, 23.169], [7.318, 10.301, 18.432], [3.064, 8.344, 18.717], [6.326, 4.244, 17.174], [0.993, 6.599, 22.061], [5.02, 8.121, 19.27], [6.48, 6.796, 19.955], [6.242, 6.593, 22.066], [7.356, 8.346, 21.779], [4.828, 4.845, 21.584], [10.08, 1.346, 21.582], [3.098, 8.983, 15.88], [10.125, 6.598, 23.535], [7.866, 2.818, 17.455], [6.351, 1.483, 17.556], [0.909, 10.018, 20.028], [2.106, 8.35, 21.773], [2.107, 1.349, 21.776], [8.787, 9.696, 19.631], [6.241, 3.092, 22.068], [5.109, 9.826, 15.847], [0.99, 10.099, 22.062], [4.149, 10.661, 17.582], [-0.207, 1.213, 19.525], [10.12, 10.099, 23.537], [0.993, 3.098, 22.064], [2.431, 3.098, 23.593], [5.899, 3.206, 19.866], [9.901, 2.053, 17.114], [3.496, 2.986, 17.548], [5.967, 8.85, 17.617], [4.867, 10.094, 23.535], [8.829, 4.843, 23.165], [4.873, 3.094, 23.541], [4.875, 6.598, 23.541], [7.678, 10.095, 23.6], [2.107, 4.848, 21.778], [0.91, 6.564, 19.902], [10.107, 4.975, 19.389], [10.079, 4.844, 21.579], [10.098, 10.677, 16.151], [4.766, 3.418, 15.889], [9.295, 0.788, 14.37], [4.723, 2.122, 12.55], [1.17, 3.012, 12.9], [1.651, 6.028, 14.007], [5.893, 5.543, 13.721], [2.272, 1.249, 13.266], [7.996, 4.761, 13.817], [1.512, 0.791, 16.147], [2.438, 6.211, 18.04], [4.537, 6.115, 18.605], [9.313, 7.554, 16.44], [4.569, 1.611, 19.179], [0.342, 3.085, 19.967], [5.844, 10.084, 19.874], [1.936, 8.786, 12.997], [4.636, 4.206, 12.051], [8.797, 6.07, 15.083], [1.753, 1.305, 18.602], [0.036, 9.936, 12.862]]}, "notes_on_the_results": {"known_limit": "Where our DFT code holds a lanthanide's 4f shell in the core, it uses pslibrary's PAW files with an added f projector. That projector was set by agreement with VASP, so a repeat in VASP isn't wholly independent. "}, "run_times": ["melt and quench of 2 cells with the learned potential PET-MAD, 64 runs (164 atoms): 2,912 to 4,964 s each on 4 vCPUs (AMD EPYC, Intel Xeon).", "r²SCAN relaxation in our DFT code, 128 runs (164 atoms): 131 to 1,145 s each on 16 vCPUs (AMD EPYC, Intel Xeon).", "HSE06 single point in our DFT code, 4 runs (164 atoms): 548 to 1,209 s each on 16 vCPUs (AMD EPYC, Intel Xeon)."]}